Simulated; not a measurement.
{"step": "CCHCCHCO* → CHCCHC* + CO*", "face": "Ni(111)", "about": "Part of a network of reactions for the thermal atomic layer deposition of Ni on itself. The slab was cut from the crystal at rev-vdW-DF2's lattice (a = 3.497 Å), and is 6.1 Å thick, with its lowest 50% of atoms held. It's a magnet in rev-vdW-DF2, with up to 0.7 μB on an atom, and the learned potentials that proposed its structures take no spin. In rev-vdW-DF2's tests of this slab with Cl, CO and an adatom, a finer k-mesh than the energies' moved an energy of adsorption by up to 0.01 eV (0.8%), a wider cell (where the site was the same) by 0.007 eV (0.4%), and more held layers by 0.01 eV (0.6%), where the percentages are of those energies' mean size. r²SCAN+rVV10 makes the clean slab a stronger magnet than rev-vdW-DF2 does (0.81 μB an atom against 0.65), and can stand apart on it: counted from CH₄ and H₂, it puts a C atom 0.48 eV higher, against at most 0.13 on the pure metals without spin.", "method": "Plane-wave PAW DFT in our DFT code. rev-vdW-DF2 made the structures and vibrations, from starts that learned potentials proposed, and r²SCAN+rVV10, optB88-vdW and RPBE are single points on those structures. optB88-vdW is close kin to rev-vdW-DF2, so their agreement shows little, and RPBE has no dispersion, so it binds large fragments too weakly. A star marks what is adsorbed. Each fragment is alone in its cell on a clean face, where a film that grows is crowded and rough. Energies are electronic, with no zero-point energy unless they say so. The slab is Ni64, with its lowest 32 atoms held, in a cell of 0.85 nm² by 22.5 Å, with a dipole correction. Its k-mesh is 2×2 shifted for structures and 3×3 shifted for energies, which are extrapolated from a Gaussian smearing of 0.2 eV. Each energy had a search for lower electronic states. rev-vdW-DF2's also tested for a magnet, and the other methods have spin only where it found one. Wavenumbers are with the slab held still, so by the reduced mass the stretch of a bond to one of its atoms is too low, by up to about half where that atom is much the lighter. Reactants and products are each at their lowest found, and apart, from runs that aren't among those timed here. Atoms count as bonded within 1.22 times the sum of their covalent radii plus 0.1 Å, and hollows of different stacking aren't told apart.", "search": "The learned potential PET-MAD began 18 scans and 40 guesses with the bonds half made, and refined the lowest, which it also tried at 24 other places. Another learned potential climbed from 32 copies of the lowest tops. DFT tried 4 of the lowest paths, and a lower one may exist. Moves between sites and conformers are taken to be faster than the step. One calculator jumped between all these structures, which is the likely cause of any warning on its trajectory's energy.", "known_errors": ["Against 15 barriers of small molecules on Ru, Rh, Ir and NiAl, derived from measurements (three are those of functionals that match molecular beams, one of them RPBE), the mean absolute error was 0.41 eV (46% of the mean size) in rev-vdW-DF2, 0.50 (55%) in r²SCAN+rVV10, 0.35 (39%) in optB88-vdW and 0.16 (18%) in RPBE. On average rev-vdW-DF2 put the 7 from the gas 0.56 eV (77%) too low, the 5 splittings on the surface 0.29 eV (31%) too low and the 3 recombinations 0.28 eV (22%) too high. In rev-vdW-DF2, 29 differences between them of over 0.2 eV (0.87 on average) were 58% off, and 86% had the right sign. So rev-vdW-DF2 missed our pass mark (0.2 eV and 25%, with differences under 50% off and 85% right in sign). RPBE met it. Trends between faces are barely tested. No measured case had a halogen, a precursor or a large ligand, or was on Mo or a silicide.", "A random 162 steps were searched again on PET-MAD alone, about three times as hard and from another seed. In rev-vdW-DF2 its top was over 0.1 eV lower (about 14% of a typical barrier) in 24, and that much higher in 11. Only 10 of the lower ones were converged saddles that lead to the products, and those were at most 0.5 eV lower.", "As a test of the program alone, VASP made r²SCAN+rVV10 single points on the same structures for 1099 steps of smaller fragments without spin. Its barriers differed from our DFT code's by a mean 0.004 eV (0.6% of their mean size), and by at most 0.03."], "outcome": "The top is a saddle that was converged on DFT's forces, with a negative curvature along its mode. DFT relaxations from its two sides gave the structures before and after it. Those could stop at 0.05 eV/Å, so either may be a shelf and no true minimum.", "top_above_the_reactants_eV": {"rev-vdW-DF2": 0.69, "r²SCAN+rVV10": 0.92, "optB88-vdW": 0.78, "RPBE": 0.63, "range": "0.29 eV, 38% of their mean size (0.23 eV without RPBE)"}, "reaction_energy_eV": {"rev-vdW-DF2": -0.75, "r²SCAN+rVV10": -0.5, "optB88-vdW": -0.69, "RPBE": -0.86, "range": "0.36 eV, 51% of their mean size (0.25 eV without RPBE)", "signs": "agree"}, "rates": {"about": "By transition-state theory, at kT/h over the highest in free energy of the top and the two sides, with no tunnelling, diffusion or count of equivalent paths. Where two fragments meet, a constant is per site, and is to be multiplied by both coverages. The adsorbate's atoms vibrate harmonically on a rigid slab, with imaginary modes and those under 50 cm⁻¹ raised to that, which understates the entropy of what is loosely bound.", "°C": [200, 300, 400], "forward": {"rev-vdW-DF2_zero_point_change_to_the_top_eV": -0.09, "rev-vdW-DF2_prefactor_over_the_top_at_300_°C_per_s": "2.6e+13", "log10_rate_constant_per_s": {"rev-vdW-DF2": [6.9, 8.1, 9.0], "r²SCAN+rVV10": [4.4, 6.1, 7.3], "optB88-vdW": [6.0, 7.4, 8.3], "RPBE": [7.5, 8.6, 9.4], "range": [3.1, 2.5, 2.1], "range_without_RPBE": [2.5, 2.0, 1.7]}}, "backward": {"rev-vdW-DF2_zero_point_change_to_the_top_eV": -0.01, "rev-vdW-DF2_prefactor_over_the_top_at_300_°C_per_s": "5.7e+12", "log10_rate_constant_per_s": {"rev-vdW-DF2": [-2.6, 0.1, 2.0], "r²SCAN+rVV10": [-2.3, 0.3, 2.2], "optB88-vdW": [-2.8, -0.1, 1.9], "RPBE": [-3.0, -0.3, 1.7], "range": [0.7, 0.6, 0.5], "range_without_RPBE": [0.5, 0.4, 0.3]}}}, "in_rev-vdW-DF2": {"apart": {"CCHCCHCO*": "C to 3 Ni (×3); C to 1 Ni (×2); O to 1 Ni", "CHCCHC*": "C to 3 Ni (×3); C to 1 Ni", "CO*": "C to 3 Ni"}, "along_the_path": {"before": {"eV_against_the_top_on_the_structures_mesh": -0.67, "parting_C5–C7_Å": 1.43, "bonded": "C to 3 Ni (×3); C to 1 Ni (×2); O to 1 Ni"}, "top": {"eV_against_the_top_on_the_structures_mesh": 0.0, "parting_C5–C7_Å": 1.71, "bonded": "C to 3 Ni (×3); C to 1 Ni; C to 2 Ni"}, "after": {"eV_against_the_top_on_the_structures_mesh": -1.26, "parting_C5–C7_Å": 2.84, "bonded": "C to 3 Ni (×4); C to 1 Ni"}}, "at_the_top": {"bonds_to_the_slab_Å": {"C1–Ni(s)": [1.83, 1.84, 1.95], "C2–Ni(s)": [2.08], "C4–Ni(s)": [1.89, 2.02, 2.23], "C5–Ni(s)": [2.07, 2.12], "C7–Ni(s)": [1.96, 2.01, 2.04]}, "own_bonds_Å": {"C1–C2": 1.42, "C2–H3": 1.1, "C2–C4": 1.43, "C4–C5": 1.41, "C5–H6": 1.1, "C5–C7": 1.71, "C7–O8": 1.22}, "bader_charge_e": -1.16, "bader_charges_e": {"C1": -0.42, "C2": -0.03, "H3": 0.09, "C4": -0.32, "C5": -0.17, "H6": 0.1, "C7": 0.62, "O8": -1.03}, "work_function_eV": {"clean": 5.33, "with_it": 5.07}, "d_band_centre_of_the_bonded_atoms_when_clean_eV": -1.46, "moment_of_the_cell_μB": {"clean": 41.45, "with_it": 38.11}, "largest_move_of_a_slab_atom_Å": 0.16, "wavenumbers_cm-1": "324i 109 155 222 226 240 321 347 409 428 455 481 527 594 791 829 918 1102 1125 1254 1377 1581 2993 3027", "structure_Å": "C1 0.00 0.00 1.22; C2 -1.13 0.25 2.04; H3 -1.12 0.87 2.94; C4 -2.34 -0.23 1.43; C5 -3.56 -0.89 1.69; H6 -3.68 -1.48 2.60; C7 -4.98 0.04 1.51; O8 -5.54 0.35 2.54; Ni(s) 0.04 -1.41 0.03; Ni(s) -1.32 0.85 0.06; Ni(s) 1.25 0.76 0.12; Ni(s) -2.48 -1.48 0.02; Ni(s) -3.76 0.87 0.11; Ni(s) -4.94 -1.39 0.16; Ni(s) -6.18 0.77 0.07"}}, "run_times": ["a search for a fragment's poses with the learned potential PET-MAD (72 atoms): 915 s on 16 vCPUs (Intel Xeon).", "a search for a step's saddles with the learned potential PET-MAD (72 atoms): 1,044 s on 16 vCPUs (Intel Xeon).", "rev-vdW-DF2 search for a saddle and its ends in our DFT code, with the learned potential PET-MAD choosing the steps, 2 runs (72 atoms): 1,102 to 3,420 s each on 16 vCPUs (AMD EPYC, Intel Xeon).", "rev-vdW-DF2 relaxation of a slab in our DFT code (64 atoms): 78 s on 16 vCPUs (AMD EPYC).", "rev-vdW-DF2 single point on a slab in our DFT code, with a search for lower electronic states, 3 runs (64 to 72 atoms): 145 to 168 s each on 16 vCPUs (AMD EPYC, Intel Xeon).", "r²SCAN+rVV10 single point on a slab in our DFT code, with a search for lower electronic states, 2 runs (64 to 72 atoms): 550 to 1,217 s each on 16 vCPUs (Intel Xeon).", "optB88-vdW single point on a slab in our DFT code, with a search for lower electronic states, 2 runs (64 to 72 atoms): 158 to 260 s each on 16 vCPUs (AMD EPYC).", "RPBE single point on a slab in our DFT code, with a search for lower electronic states, 2 runs (64 to 72 atoms): 316 to 393 s each on 16 vCPUs (Intel Xeon).", "searches for saddles and their ends with a learned potential, and not DFT (72 atoms): 24 s on one shared H100.", "rev-vdW-DF2 force constants of an adsorbate by finite differences in our DFT code, 2 runs (72 atoms): 695 to 728 s each on 16 vCPUs (Intel Xeon)."]}